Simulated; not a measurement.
{"formula": "C8H10Cu2F4N4O2", "space_group": "P2_1/c", "property": "electric field gradients and quadrupole couplings", "method": {"name": "r²SCAN+rVV10", "program": "dft", "known_error": "In our tests on 74 crystals, none a known magnet or with a U, 83 quadrupole couplings lay typically 10% from the measured ones, but small ones can be far off, and in four salts with nearly degenerate d orbitals Fe's Mössbauer splittings were mostly 1.6 to 3 times too large."}, "notes": ["The gradients are for atoms at rest. Vzz is the tensor's principal value of largest size. A coupling is the size of eQVzz/h, for the isotope's tabulated quadrupole moment Q (Stone, IAEA, INDC(NDS)-0833, 2021). A site's number counts its element's sites in the structure's order.", "The gradients are those of the magnetic state, whose order, uneven filling of the orbitals or slight distortion can give a site a gradient or an asymmetry that the structure's symmetry forbids. Where it makes a site's atoms differ, the largest is given. An NQR line leaves out the hyperfine field of that order, which would split it.", "Our tests had no ²H, and no ¹⁴N in a molecule. Where water or a CH₃, NH₃ or NH₄ group turns, a measured coupling is an average, and can be far smaller.", "The remaining notes are on the crystal's structure and ground state.", "r²SCAN binds monovalent Cu in oxides too weakly against divalent Cu and the metal, by about 0.1 eV for each Cu atom in our test against measurement. So it makes Cu₂O unstable against CuO and Cu, though the real one is stable.", "Without a U, the gap in r²SCAN+rVV10 of a compound with moments on an open d shell can be several times too narrow.", "r²SCAN+rVV10 can choose the wrong magnetic order, or give one to a crystal that really has none."], "caution": "Some of these results are doubtful; see the notes after them.", "structure": {"cell": {"a": 7.935, "b": 7.521, "c": 10.134, "beta": 116.3}, "sites": [["Cu", "4e", 0.1141, 0.0986, 0.4183], ["C", "4e", 0.2826, 0.5617, 0.6827], ["C", "4e", 0.3912, 0.1149, 0.7297], ["C", "4e", 0.4312, 0.6099, 0.653], ["C", "4e", 0.4856, 0.524, 0.9247], ["O", "4e", 0.1053, 0.6287, 0.2725], ["N", "4e", 0.3112, 0.5168, 0.8183], ["N", "4e", 0.3639, 0.072, 0.5935], ["H", "4e", 0.0777, 0.7209, 0.3308], ["H", "4e", 0.1263, 0.5149, 0.3284], ["H", "4e", 0.1386, 0.5599, 0.5982], ["H", "4e", 0.2677, 0.1539, 0.7421], ["H", "4e", 0.4089, 0.642, 0.5424], ["F", "4e", 0.0381, 0.6427, 0.9315], ["F", "4e", 0.1714, 0.1557, 0.9183]], "relaxed_in": "r²SCAN+rVV10", "starting_structure": "a measured one from the Crystallography Open Database"}, "values": {"sites": {"Cu": {"Vzz_1e21_V_per_m2": -18.8, "asymmetry": 0.08, "Vzz_axis": "at 87° to its shortest bond (to F)", "isotope": "63Cu", "quadrupole_coupling_size_MHz": 100, "highest_NQR_line_MHz": 50.1}, "C1": {"Vzz_1e21_V_per_m2": 4.4, "asymmetry": 0.6}, "C2": {"Vzz_1e21_V_per_m2": 4.18, "asymmetry": 0.8}, "C3": {"Vzz_1e21_V_per_m2": 3.18, "asymmetry": 0.02}, "C4": {"Vzz_1e21_V_per_m2": 2.25, "asymmetry": 0.61}, "O": {"Vzz_1e21_V_per_m2": -10.5, "asymmetry": 0.7, "isotope": "17O", "quadrupole_coupling_size_MHz": 6.51, "highest_NQR_line_MHz": 1.81}, "N1": {"Vzz_1e21_V_per_m2": -8.87, "asymmetry": 0.23, "isotope": "14N", "quadrupole_coupling_size_MHz": 4.39, "highest_NQR_line_MHz": 3.54}, "N2": {"Vzz_1e21_V_per_m2": -6.44, "asymmetry": 0.11, "isotope": "14N", "quadrupole_coupling_size_MHz": 3.18, "highest_NQR_line_MHz": 2.48}, "H1": {"Vzz_1e21_V_per_m2": 2.79, "asymmetry": 0.11, "isotope": "2H", "quadrupole_coupling_size_MHz": 0.193, "highest_NQR_line_MHz": 0.15}, "H2": {"Vzz_1e21_V_per_m2": 2.69, "asymmetry": 0.12, "isotope": "2H", "quadrupole_coupling_size_MHz": 0.186, "highest_NQR_line_MHz": 0.145}, "H3": {"Vzz_1e21_V_per_m2": 2.77, "asymmetry": 0.07, "isotope": "2H", "quadrupole_coupling_size_MHz": 0.191, "highest_NQR_line_MHz": 0.147}, "H4": {"Vzz_1e21_V_per_m2": 2.67, "asymmetry": 0.02, "isotope": "2H", "quadrupole_coupling_size_MHz": 0.185, "highest_NQR_line_MHz": 0.139}, "H5": {"Vzz_1e21_V_per_m2": 2.87, "asymmetry": 0.04, "isotope": "2H", "quadrupole_coupling_size_MHz": 0.198, "highest_NQR_line_MHz": 0.151}, "F1": {"Vzz_1e21_V_per_m2": 7.1, "asymmetry": 0.88}, "F2": {"Vzz_1e21_V_per_m2": 10.4, "asymmetry": 0.06}}}, "ground_state": {"method": "r²SCAN+rVV10", "program": "dft", "energy_above_hull_meV_per_atom": 200, "magnetic_order": "antiferromagnetic"}, "notes_on_the_results": {"notes": ["Among the atoms of Cu, Vzz lies along 2 different directions.", "By Löwdin's projections, Cu's d orbitals hold 9.23 electrons, and dxy + dx²−y² − (dxz + dyz)/2 − dz² is −0.68, with z along the axis of Vzz. These counts move charge from anions to cations, so they compare only between sites with like neighbours, and to about 0.03 electron. A positive imbalance makes Vzz more positive, but uneven p orbitals, which aren't counted, often outweigh it.", "Where the asymmetry is near 1, Vzz's sign and axis say little.", "The remaining notes are on the crystal's structure and ground state.", "Its volume ends 5% smaller than in the measured structure from which it began. The calculation leaves out thermal and zero-point expansion."]}, "run_times": {"this_property": ["r²SCAN+rVV10 single point with electric field gradients (60 atoms, 72 k-points, spin-polarised): 2.1 min on 16 vCPUs (AMD EPYC).", "r²SCAN+rVV10 single point (60 atoms, 72 k-points, spin-polarised): 2.1 min on 16 vCPUs (AMD EPYC).", "Together these used 67 vCPU-minutes."]}}